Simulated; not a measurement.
{"formula": "MnB2", "space_group": "P6/mmm", "property": "relaxed structure and ground state", "method": {"name": "B3LYP", "program": "dft", "in_general": "The crystal is relaxed with density functional theory in a plane-wave PAW code, using B3LYP, a hybrid functional that was fitted to molecules, with a fifth of exact exchange, with spin. DFT starts from a learned potential's guess (PET-MAD or PET-OMat) where that lies near the starting structure, and from the starting structure too where the guess goes far. A few collinear magnetic orders are tried wherever a moment survives, and the relaxation keeps the starting symmetry unless such an order lowers it. All this is at 0 K, for perfectly ordered crystals, without zero-point energy, spin–orbit coupling, a Hubbard U or long-range dispersion forces. Here r²SCAN relaxes each crystal first and searches its magnetic orders. B3LYP then relaxes it again on a coarser k-mesh, and its energy is corrected to the usual mesh by the change that r²SCAN shows between the two. In HSE06, where we tested it, that leaves an error of about 2 meV per atom in an insulator, and up to 20 in a metal. Where both functionals give a crystal no moments and a gap of over 0.15 eV, and r²SCAN shows that the coarser mesh displaces its structure, that is corrected in the same way.", "caveats": ["In a magnetic alloy or element, B3LYP has several states of the d orbitals, and one of lower symmetry may lie below this one. In our tests in HSE06 one did in four of eight such metals, by 0.04 to 0.21 eV per atom. Opposed spins can themselves lower the symmetry and reach such a state, so the difference between the two orders may be off by as much."]}, "notes": ["In a magnetic alloy or element, B3LYP has several states of the d orbitals, and one of lower symmetry may lie below this one. In our tests in HSE06 one did in four of eight such metals, by 0.04 to 0.21 eV per atom. Opposed spins can themselves lower the symmetry and reach such a state, so the difference between the two orders may be off by as much.", "B3LYP began from r²SCAN's result, and ran on a coarser k-mesh. Its energy is corrected to the usual mesh by the change that r²SCAN shows between the two, which in a metal leaves it uncertain by 5 to 20 meV per atom."], "caution": "Some of these results are doubtful; see the notes after them.", "structure": {"cell": {"a": 3.027, "c": 3.185}, "sites": [["Mn", "1a", 0, 0, 0], ["B", "2d", "1/3", "2/3", 0.5]], "relaxed_in": "B3LYP", "starting_structure": "a measured one from the Crystallography Open Database", "before_relaxation": {"space_group": "P6/mmm", "cell": {"a": 3.007, "c": 3.037}, "sites": [["Mn", "1a", 0, 0, 0], ["B", "2d", "1/3", "2/3", 0.5]]}}, "values": {"volume_Å3_per_atom": 8.43, "density_g_per_cm3": 5.03, "formation_energy_eV_per_atom": -0.182, "magnetic_order": "antiferromagnetic", "net_spin_moment_μB_per_formula_unit": 0.0, "largest_atomic_spin_moment_μB": 3.44}, "measured": ["Measured at an unlisted temperature: a = 3.007 Å and c = 3.037 Å (Acta Chemica Scandinavica, 1960; COD 9015638). The relaxed volume is 6.3% larger."], "notes_on_the_results": {"notes": ["Relaxed MnB₂: space group P6/mmm, 3 atoms in the primitive cell, 8.43 Å³ per atom, 5.03 g/cm³", "Neighbours: Mn has 12 B at 2.36 Å and 6 Mn at 3.03 Å. B has 3 B at 1.75 Å and 6 Mn at 2.36 Å.", "Formation energy: −0.182 eV per atom, from antiferromagnetic δ-Mn (space group Im-3m, not its usual form) and α-rhombohedral B (space group R-3m).", "Magnetism: antiferromagnetic, with no net moment. Spins are parallel out to 3.03 Å, and opposed in all of the Mn–Mn pairs at 3.19 Å and in all at 4.39 Å. The spins form alternating (001) layers, 3.2 Å apart. The moments within atomic spheres, whose radii are about 0.4 of each atom's shortest bond and so grow with it, are Mn ±3.44 μB. r²SCAN searched the magnetic orders from nine collinear starts, and its best with opposed spins was then relaxed in B3LYP, as were parallel spins. In B3LYP it lies 231 meV per Mn below them, give or take 60 on these k-meshes. In r²SCAN itself, the best order with opposed spins lies 212 meV per Mn below parallel spins.", "r²SCAN had relaxed the crystal to 7.87 Å³ per atom.", "Band gap (B3LYP): not settled. The run ends with no gap, but an unscreened hybrid keeps a slight overlap of bands that its start had, so a gap of a few tenths of an eV isn't ruled out."]}, "run_times": {"this_calculation": ["r²SCAN single point, 15 runs: from 4 s (3 atoms, 8×8×8 k-mesh, spin-polarised) to 12 s (3 atoms, 9,196 k-points, spin-polarised) on 4 vCPUs (AMD EPYC), summing to 1.7 min.", "r²SCAN relaxation, 2 runs (spin-polarised): 9 s (6 atoms, 882 k-points, 6 steps) and 10 s (3 atoms, 1,911 k-points, 9 steps) on 4 vCPUs (AMD EPYC).", "r²SCAN relaxation, 3 runs (spin-polarised): from 4 s (6 atoms, 800 k-points, 7 steps) to 10 s (6 atoms, 792 k-points, 9 steps) on 16 vCPUs (AMD EPYC), summing to 21 s.", "B3LYP single point (6 atoms, 605 k-points, spin-polarised): 12 s on 16 vCPUs (AMD EPYC).", "B3LYP single point, 3 runs (spin-polarised): from 39 s to 71 s (both of those: 3 atoms, 1,210 k-points) on 16 vCPUs (AMD EPYC), summing to 2.8 min.", "B3LYP relaxation, 3 runs (spin-polarised): from 71 s (3 atoms, 900 k-points, 3 steps) to 6.0 min (6 atoms, 605 k-points, 7 steps) on 16 vCPUs, summing to 13 min.", "Together these used 4.4 vCPU-hours."]}}